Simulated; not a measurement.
{"formula": "LaNiC2", "space_group": "Amm2", "property": "relaxed structure and ground state", "method": {"name": "r²SCANh", "program": "dft", "in_general": "The crystal is relaxed with density functional theory in a plane-wave PAW code, using r²SCANh, a hybrid of r²SCAN with a tenth of exact exchange, with spin. DFT starts from a learned potential's guess (PET-MAD or PET-OMat) where that lies near the starting structure, and from the starting structure too where the guess goes far. A few collinear magnetic orders are tried wherever a moment survives, and the relaxation keeps the starting symmetry unless such an order lowers it. All this is at 0 K, for perfectly ordered crystals, without zero-point energy, spin–orbit coupling, a Hubbard U or long-range dispersion forces. Here r²SCAN relaxes each crystal first and searches its magnetic orders. r²SCANh then relaxes it again on a coarser k-mesh, and its energy is corrected to the usual mesh by the change that r²SCAN shows between the two. That leaves an error of about 2 meV per atom in an insulator, and up to 20 in a metal. Where both functionals give a crystal no moments and a gap of over 0.15 eV, and r²SCAN shows that the coarser mesh displaces its structure, that is corrected in the same way.", "caveats": ["Elemental Ni's magnetic order and energy are in doubt, since its d orbitals have several states. In our tests in HSE06, a ferromagnet of lower symmetry lay 0.05 eV per atom below the cubic one that was compared."]}, "notes": ["r²SCANh began from r²SCAN's result, and ran on a coarser k-mesh. Its energy is corrected to the usual mesh by the change that r²SCAN shows between the two, which in a metal leaves it uncertain by 5 to 20 meV per atom.", "Elemental Ni's magnetic order and energy are in doubt, since its d orbitals have several states. In our tests in HSE06, a ferromagnet of lower symmetry lay 0.05 eV per atom below the cubic one that was compared."], "structure": {"cell": {"a": 3.999, "b": 4.524, "c": 6.126}, "sites": [["La", "2a", 0, 0, 0], ["Ni", "2b", 0.5, 0, 0.3901], ["C", "4e", 0.5, 0.1491, 0.6981]], "relaxed_in": "r²SCANh", "starting_structure": "a calculated one from the Materials Project", "before_relaxation": {"space_group": "Amm2", "cell": {"a": 3.997, "b": 4.539, "c": 6.119}, "sites": [["La", "2a", 0, 0, 0], ["Ni", "2b", 0.5, 0, 0.389], ["C", "4e", 0.5, 0.1496, 0.6991]]}}, "values": {"volume_Å3_per_atom": 13.86, "density_g_per_cm3": 6.64, "formation_energy_eV_per_atom": -0.353, "band_gap_eV": 0.0, "magnetic_order": "none"}, "notes_on_the_results": {"notes": ["Relaxed LaNiC₂: space group Amm2, 4 atoms in the primitive cell, 13.86 Å³ per atom, 6.64 g/cm³", "Neighbours: La has 8 C (4 at 2.81 and 4 at 2.83 Å), 6 Ni (4 at 3.09 and 2 at 3.12 Å) and 4 La at 3.81 Å. Ni has 4 C (2 at 1.98 and 2 at 2.00 Å) and 6 La (4 at 3.09 and 2 at 3.12 Å). C has 1 C at 1.35 Å, 2 Ni at 1.98 and 2.00 Å and 4 La (2 at 2.81 and 2 at 2.83 Å). The shortest Ni–Ni distance is 3.81 Å.", "Formation energy: −0.353 eV per atom, from double hcp La (space group P6_3/mmc), ferromagnetic fcc Ni (space group Fm-3m) and graphite (space group P6_3/mmc).", "Magnetism: no moments. No lower state with moments came from a search in r²SCAN, or from a start with high spins in r²SCANh.", "r²SCAN had relaxed the crystal to 13.91 Å³ per atom.", "Band gap (r²SCANh): none, so it is a metal."]}, "run_times": {"this_calculation": ["r²SCAN single point, 11 runs: from 5 s (4 atoms, 576 k-points, light settings) to 20 s (4 atoms, 4,032 k-points) on 4 vCPUs (AMD EPYC), summing to 2.1 min.", "r²SCAN relaxation, 2 runs (4 atoms): 11 s (640 k-points, spin-polarised, 6 steps) and 15 s (4,032 k-points, 5 steps) on 16 vCPUs (AMD EPYC).", "r²SCANh single point, 3 runs (4 atoms, 384 k-points): from 35 s to 3.2 min (spin-polarised) on 16 vCPUs (AMD EPYC), summing to 6.5 min.", "r²SCANh relaxation (4 atoms, 384 k-points, 7 steps): 4.9 min on 16 vCPUs (AMD EPYC).", "Together these used 3.3 vCPU-hours."]}}